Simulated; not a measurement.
{"formula": "Y12Ni6Pd", "space_group": "Im-3", "property": "relaxed structure and formation energy", "method": {"name": "r²SCAN", "program": "dft", "known_error": "On alloys and other crystals with few anions or none in our tests, it missed measured formation enthalpies by 0.05 eV per atom and volumes by 1.5% on average. Its competing phases and elements may have used any of our builds. Put on one zero, their energies agreed within 0.13 meV per atom in nine of ten, but about one magnetic run in fifty ended in another state."}, "notes": ["A learned potential took the relaxation's first steps, and DFT finished it. No distortion of lower symmetry was looked for, except any that an order of spins or orbitals brings, so the crystal may be unstable against one.", "The hull is built from a list of measured and predicted phases of these elements, in the same method. Most of those were relaxed by a learned potential and then loosely by DFT, which in a few left the potential's cell as it was.", "In our tests the cohesive energies of 22 transition metals missed by 0.4 eV per atom on average, and a compound carries its elements' errors in proportion.", "The states at the Fermi level are averaged over about 0.1 eV.", "The formation energy is relative to hcp Y (ferromagnetic in r²SCAN, unlike the real metal; the moments lower that metal by about 40 meV per Y atom), ferromagnetic fcc Ni and fcc Pd (ferromagnetic in r²SCAN, unlike the real metal; the moments lower that metal by about 10 meV per Pd atom).", "Our list of phases has no other structure of this formula, so none was compared."], "caution": "Some of these results are doubtful; see the notes after them.", "structure": {"cell": {"a": 9.64}, "sites": [["Y", "24g", 0, 0.1865, 0.3008], ["Ni", "12e", 0.1227, 0, 0.5], ["Pd", "2a", 0, 0, 0]], "relaxed_in": "r²SCAN", "before_relaxation": {"source": "a calculated one from the Alexandria database", "space_group": "Im-3", "cell": {"a": 9.668}, "sites": [["Y", "24g", 0, 0.1853, 0.3006], ["Ni", "12e", 0.1248, 0, 0.5], ["Pd", "2a", 0, 0, 0]]}}, "values": {"formation_energy_eV_per_atom": -0.304, "energy_above_hull_meV_per_atom": 39, "cohesive_energy_eV_per_atom": 4.59, "band_gap_eV": 0.0, "states_at_fermi_level_per_eV_per_atom": 0.99, "unenhanced_sommerfeld_coefficient_mJ_per_K2_per_mol_of_atoms": 2.33, "density_g_per_cm3": 5.65, "volume_Å3_per_atom": 23.58, "magnetic_order": "ferromagnetic", "kind_of_order_is_decided_in_this_method": false, "net_moment_μB_per_formula_unit": 3.65, "dimensions_of_bonding": 3, "is_polar": false, "nearest_neighbours_Å": {"Ni–Ni": 2.36, "Y–Ni": 2.66, "Y–Pd": 3.41}, "neighbours": {"Y": "3 Ni (1 at 2.66 and 2 at 2.88 Å), 1 Pd at 3.41 Å and 9 Y (4 at 3.58, 4 at 3.59 and 1 at 3.60 Å) [1 more Ni at 3.48 Å]", "Ni": "1 Ni at 2.36 Å and 6 Y (2 at 2.66 and 4 at 2.88 Å)", "Pd": "12 Y at 3.41 Å [icosahedron]"}, "lowest_mixture_of_other_formulas": [{"formula": "YNi", "space_group": "Pnma", "share_of_atoms": 0.474, "formation_energy_eV_per_atom": -0.374, "structure_is_from": "the Materials Project"}, {"formula": "Y3Ni", "space_group": "Pnma", "share_of_atoms": 0.316, "formation_energy_eV_per_atom": -0.206, "structure_is_from": "the Materials Project"}, {"formula": "Y3Pd", "space_group": "Pnma", "share_of_atoms": 0.21, "formation_energy_eV_per_atom": -0.481, "structure_is_from": "the Materials Project"}], "energy_above_that_mixture_meV_per_atom": 39}, "notes_on_the_results": {"notes": ["The magnetic order is undecided, since the lowest states are too close to rank with confidence. DFT often gives a metal weak moments that the real one lacks, so this one's may not be real."]}, "run_times": {"relaxation_and_ground_state": ["The learned potential PET-OMat, first guess at the structure, which DFT may not use (19 atoms): 7 s on 4 vCPUs (Intel Xeon).", "r²SCAN single point, 3 runs (19 atoms): from 29 s (3×3×3 k-mesh, spin-polarised) to 62 s (6×6×6 k-mesh) on 4 vCPUs (Intel Xeon), summing to 2.0 min.", "r²SCAN single point, 10 runs (spin-polarised): from 6 s (19 atoms, 5×5×5 k-mesh, light settings) to 64 s (38 atoms, 54 k-points, light settings) on 16 vCPUs, summing to 4.5 min.", "r²SCAN relaxation, 2 runs (19 atoms, 5 steps): 23 s (5×5×5 k-mesh, spin-polarised) and 32 s (6×6×6 k-mesh) on 16 vCPUs.", "r²SCAN single point with band energies (19 atoms, 6×6×6 k-mesh, bands at 35 k-points, spin-polarised): 40 s on 16 vCPUs (Intel Xeon).", "Together these used 1.8 vCPU-hours."]}}